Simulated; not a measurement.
{"formula": "Tl2Ac2NpS6", "space_group": "C2/m", "property": "magnetic ground state among collinear orders", "method": {"name": "r²SCAN+rVV10", "program": "dft", "known_error": "On compounds of Ce, Yb and the actinides in our tests, it told rightly whether a magnet has a net moment or is an antiferromagnet in 29 of 41, and gave moments to 30 of 43 that have no magnetic order."}, "notes": ["The moments are spins alone, and a site's is that within a sphere whose radius is about 0.4 of its atom's shortest bond.", "The values with spin–orbit coupling rest on a further run, with no atom moved and the spins started along c. All the others leave it out. A small change in an actinide's spin doesn't show that the coupling matters little.", "A partly filled 5f shell has several states in r²SCAN, and a calculation can end in one that is up to 0.1 eV per atom above the lowest, with another gap and another ranking of the magnetic orders.", "The moments on neptunium are the spins alone, without the orbital moment, which opposes the spin and is usually as large or larger. The real moments on neptunium, and their order, may be quite different, or they may vanish.", "The fillings of the 5f orbitals in these states weren't compared, so some of the difference between them may not be a coupling of the spins.", "r²SCAN puts the filled 5f levels of neptunium too high and the empty ones too low, so the real gap may be much wider than r²SCAN's.", "With spin–orbit coupling a gap in r²SCAN+rVV10 is usually too narrow, so it needn't be nearer the real one than the gap without."], "caution": "Some of these results are doubtful; see the notes after them.", "structure": {"cell": {"a": 7.494, "b": 12.82, "c": 7.643, "beta": 109.13}, "sites": [["Tl", "4g", 0, 0.1685, 0], ["Ac", "4h", 0, 0.3347, 0.5], ["Np", "2c", 0, 0, 0.5], ["S", "4i", 0.2301, 0, 0.2893], ["S", "8j", 0.2211, 0.1548, 0.7029]], "relaxed_in": "r²SCAN+rVV10", "starting_structure": "a calculated one from the Alexandria database"}, "values": {"magnetic_order": "antiferromagnetic", "kind_of_order_is_decided_in_this_method": true, "net_moment_μB_per_formula_unit": 0.0, "site_moments_μB": {"Np": [2.95, -2.95]}, "with_spin_orbit": {"sizes_of_spin_moments_μB": {"Np": 2.79}}, "without_it_on_the_same_k_points": {"sizes_of_spin_moments_μB": {"Np": 2.95}}, "list_of_orders": [{"order": "the ground state's order (spins opposed in half of the Np–Np pairs at 7.42 Å and all at 7.62 Å)", "energy_meV_per_magnetic_atom": -115}, {"order": "spins opposed in none of the Np–Np pairs at 7.42 Å and all at 7.62 Å", "energy_meV_per_magnetic_atom": -0.3}, {"order": "spins opposed in half of the Np–Np pairs at 7.42 Å and none at 7.62 Å", "energy_meV_per_magnetic_atom": -0.3}, {"order": "spins opposed in all of the Np–Np pairs at 7.42 Å and none at 7.62 Å", "energy_meV_per_magnetic_atom": -0.2}, {"order": "parallel spins", "energy_meV_per_magnetic_atom": 0}]}, "ground_state": {"method": "r²SCAN+rVV10", "program": "dft", "energy_above_hull_meV_per_atom": 122}, "notes_on_the_results": {"notes": ["By their coarse meshes of k-points, the list's energies can be several meV off.", "Spins are opposed in half of the Np–Np pairs at 7.43 Å and in all at 7.49 Å. The spins form alternating (1 1 −1) layers, 5.6 Å apart. With its spins parallel, the net moment is 3.00 μB per formula unit, which counts the spin outside the spheres too.", "This is the lowest state found from seven collinear starts. The list's distances and energies, per Np, are from rougher runs with fewer k-points, on the structure relaxed from parallel spins. With the two compared states relaxed and with the full k-points, this state lies 117 meV per Np below parallel spins. The list leaves out further states, from −0.2 up."]}}